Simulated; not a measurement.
{"formula": "Na2S·5H2O", "space_group": "Cmcm", "property": "lattice thermal conductivity", "of": {"temperature_K": 600}, "method": {"name": "the phonons' Boltzmann equation with three-phonon, four-phonon and isotope scattering, and wave-like tunnelling between branches, on forces from r²SCAN+rVV10", "program": "The DFT code, phono3py 4.13 and FourPhonon 1.3, with our own scripts for the force constants", "known_error": "In our tests near 300 K, some in PBEsol, crystals that were too anharmonic for this method or had imaginary modes came out at 0.3 to 4 times the measured value."}, "notes": ["An element's sites are numbered in the order in which the structure lists them.", "Wavevectors q are in the reciprocal axes of the conventional cell. After ≡ comes the shortest equivalent one.", "The remaining notes are on the crystal's structure and ground state.", "The gap in r²SCAN+rVV10 is typically 20 to 30% too narrow, by our tests."], "caution": "Some of these results are doubtful; see the notes after them.", "values": {"conductivity_W_per_m_K": null}, "structure": {"cell": {"a": 6.375, "b": 12.357, "c": 8.562}, "sites": [["Na", "4a", 0, 0, 0], ["Na", "4c", 0, 0.4546, 0.25], ["O", "4c", 0, 0.0919, 0.25], ["O", "16h", 0.2404, 0.3774, 0.074], ["H", "8g", 0.1237, 0.1386, 0.25], ["H", "16h", 0.1725, 0.3512, 0.5218], ["H", "16h", 0.1863, 0.1848, 0.6206], ["S", "4c", 0, 0.6867, 0.25]], "relaxed_in": "r²SCAN+rVV10", "starting_structure": "a measured one from the Crystallography Open Database"}, "ground_state": {"method": "r²SCAN+rVV10", "program": "dft", "energy_above_hull_meV_per_atom": 0, "magnetic_order": "none"}, "notes_on_the_results": {"notes": ["The conductivity isn't settled, since in displacements as large as thermal motion's at 600 K the cubic forces are 30.8% of the harmonic ones, and we trust force constants of the lattice at rest only up to 30%. The fitted force constants give no imaginary phonon.", "Its phonons' widths are on average 46.0% of their frequencies, counting none as over 100%, where we trust this perturbation theory only up to 8%. Without four-phonon scattering, whose calculated rates are unsure once they are so high, the mean width would be 8.3%. Much of the heat would pass by tunnelling between modes, which this method overestimates in a crystal of weakly bound layers, chains or molecules. The solution itself came to 2.99 W/(m K), as a mean over directions. That and the figures below may be far off, and count as no values. In our tests, crystals that were too anharmonic mostly came out at 0.4 to 0.9 times their measured conductivities, but CuI at 4 times. The force constants were fitted to the forces in 40 randomly displaced supercells, with Born charges found by perturbation theory with r²SCAN.", "By direction, the solution came to 3.29 W/(m K) along a, 2.85 along b and 2.85 along c. The lowest isn't settled, since much of it is tunnelling between modes, which this method overestimates across weakly bound layers or chains.", "The heat capacity is 3.08 MJ/(m³ K). In displacements as large as classical thermal motion's, the cubic forces are 31% of the harmonic ones. The strongest bonds set that figure, which says little of a loosely held atom. Over all the modes, most of which carry little heat, the phonons' widths are on average 46.0% of their frequencies, and would be 8.3% without four-phonon scattering. Four-phonon collisions make 42% of the scattering of those that carry the heat.", "Half of the heat is carried by phonons below 57 cm⁻¹, and nine tenths below 158, in a spectrum that reaches 3599 and whose widest gap runs from 1689 to 3291. Half is carried by free paths of over 3.0 nm, in modes that hold 0.57% of the heat capacity. Half is carried by phonons that are faster than 2.6 km/s, and half by those that live longer than 0.86 ps. These medians follow whichever modes still carry the heat, so more scattering can raise them.", "By frequency, in steps of 25 cm⁻¹ from zero, the shares of the heat are 13, 30, 26, 11, 6, 3, 3, 3 and 2%, with 4% above 225. By branch, counted from the lowest at each wavevector, the first 6 carry 18, 26, 27, 3, 3 and 2%, and the other 102 together 20%.", "These are the 8 modes with the largest shares of the heat on this mesh of 150 wavevectors, each with its number of equivalent wavevectors, its frequency, speed and lifetime, and their joint share: branch 3 at q = (0, 0, 1/5), ×2, 47 cm⁻¹, 5.8 km/s, 2.5 ps, 5.9%; branch 3 at q = (0, 1/3, 0), ×2, 46 cm⁻¹, 4.9 km/s, 2.6 ps, 5.6%; branch 1 at q = (0, 0, 1/5), ×2, 23 cm⁻¹, 2.9 km/s, 8.9 ps, 5.2%; branch 3 at q = (0, 1/3, 1/5), ×4, 61 cm⁻¹, 4.8 km/s, 1.5 ps, 5.1%; branch 2 at q = (0, 1/3, 1/5), ×4, 38 cm⁻¹, 3.1 km/s, 2.7 ps, 3.8%; branch 2 at q = (0, 0, 1/5), ×2, 23 cm⁻¹, 3.0 km/s, 5.5 ps, 3.5%; branch 2 at q = (0, 1/3, 0), ×2, 23 cm⁻¹, 2.5 km/s, 6.3 ps, 3.5%; branch 3 at q = (1/5, 0, 1/5), ×4, 73 cm⁻¹, 4.8 km/s, 0.77 ps, 2.8%. The modes nearest Γ also stand for the longer waves that the mesh misses, so their shares, and those of the lowest frequencies, depend on the mesh. The four-phonon rates are sampled at random, so the lifetime and share of a mode that is scattered mostly that way can be far off.", "It would be 13% higher without four-phonon scattering, the same with one isotope of each element, and the same by relaxation times, which treat every collision as resisting the flow. Tunnelling between modes gives 89% of it, or 2.7 W/(m K), which is left out of the shares of the heat above. Our own correction for the longest sound waves, which phono3py's mesh samples poorly, gives 2% of the conductivity. In grains of 100 nm, whose walls scatter every phonon, it is 2.97 W/(m K), or 99% as much. That includes 2.7 W/(m K) of tunnelling, which was calculated again with the walls' scattering added to the modes' widths. Of the heat in those grains, tunnelling aside, half is carried below 59 cm⁻¹ and nine tenths below 161, and the lowest three branches carry 69%. Tunnelling isn't calculated again for the mean values without four-phonon scattering and with one isotope of each element, but is held at 2.7 W/(m K).", "By the fitted force constants, the lowest optical mode at Γ is 87 cm⁻¹, with 60% of its kinetic energy on O (60% on O2) and 35% on Na (35% on Na1); and the lowest mode of the waves that double the cell, at the zone-boundary point q = (1, 0, 0) ≡ (0, 1, 0), is 50 cm⁻¹, moving the atoms mostly along a, with 55% of its kinetic energy on O (42% on O2 and 14% on O1) and 38% on Na (21% on Na1 and 17% on Na2). A mode can be low because its atoms are heavy, so these shares needn't show which atom is held most loosely.", "At 600 K its phonons are strongly damped. Heat then also shifts their frequencies, which is left out, and can change the value by a third or more. The widths and the four-phonon share may be too high, and the conductivity too low, since the crystal has stiff bonds, with phonons up to 3599 cm⁻¹, and where such bonds swing, as in a molecular ion, this method can overstate four-phonon scattering. Hydrogen's zero-point motion is large, and its effect on the force constants is left out. In our test, r²SCAN gave LiH 1.5 times its measured conductivity, and NaH 3 times a pressed pellet's.", "A separate calculation of its harmonic spectrum, by frozen waves, found no imaginary mode at its own wavevectors."]}, "run_times": {"this_property": ["Drawing of randomly displaced supercells: 3 s on 4 vCPUs (AMD EPYC).", "r²SCAN+rVV10 single point, 44 runs: from 7 s (144 atoms, 2 k-points) to 16 s (180 atoms, 4 k-points) on 16 vCPUs (AMD EPYC), summing to 7.9 min.", "r²SCAN DFPT permittivity and Born charges with their ground state (36 atoms, 36 k-points, further k-points of its own for the field's response): 20 s on 16 vCPUs (AMD EPYC).", "phono3py and FourPhonon, phonon Boltzmann transport with three-phonon scattering and randomly sampled four-phonon processes, after a fit of force constants to given forces (36 atoms, 150 three-phonon q-points): 9.4 min on 16 vCPUs (AMD EPYC).", "Together these used 4.7 vCPU-hours."]}}